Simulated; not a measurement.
{"formula": "Rb2MnF6", "space_group": "Fm-3m", "property": "band gap", "method": {"name": "HSE06, without phonons or spin–orbit coupling", "program": "dft", "known_error": "In our tests on 44 magnetic insulators of 3d metals, HSE06 missed the measured gap, mostly an edge of absorption, by 0.7 eV on average, and was usually too wide."}, "notes": ["Excitations within a partly filled d shell can absorb light far below this gap.", "The remaining notes are on the crystal's structure and ground state.", "r²SCAN+U can choose the wrong magnetic order, or give one to a crystal that really has none."], "caution": "The crystal's structure or ground state is in some doubt; see the notes after the results.", "structure": {"cell": {"a": 8.472}, "sites": [["Rb", "8c", 0.25, 0.25, 0.25], ["Mn", "4a", 0, 0, 0], ["F", "24e", 0.214, 0, 0]], "relaxed_in": "r²SCAN+U (U = 1.7 eV on Mn)", "starting_structure": "a measured one from the Crystallography Open Database"}, "values": {"band_gap_eV": 5.74, "gap_type": "direct", "valence_top_at": "X", "conduction_bottom_at": "X", "least_direct_gap_eV": 5.74, "sizes_of_the_largest_moments_within_atomic_spheres_μB": {"Mn": 2.53}}, "ground_state": {"method": "r²SCAN+U", "program": "dft", "energy_above_hull_meV_per_atom": 0, "band_gap_eV": 4.11, "magnetic_order": "ferromagnetic", "kind_of_order_is_decided_in_this_method": false}, "notes_on_the_results": {"notes": ["Both edges belong to the majority spin.", "The remaining notes are on the crystal's structure and ground state.", "The magnetic order is undecided, since the lowest states are too close to rank with confidence.", "The gap depends on the order: in r²SCAN+U and on the same k-points, another state, with opposed spins and no net moment, has a gap that is 0.06 eV wider."]}, "run_times": {"this_property": ["HSE06 single point (9 atoms, 4×4×4 k-mesh, spin-polarised): 17 s on 16 vCPUs (AMD EPYC)."]}}